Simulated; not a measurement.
{"step": "Mo(HBr)(NH2)Br* → Mo(NH2)Br* + HBr*", "face": "β-Mo₂N(001)", "about": "Part of a network of reactions for the thermal atomic layer deposition of Mo2N on itself. The slab was cut from the crystal at rev-vdW-DF2's lattice (a = 4.244, c = 7.987 Å), and is 10.3 Å thick, with its lowest 67% of atoms held and Mo and N outermost. In rev-vdW-DF2 it had the lowest surface energy of 12 endings with the film's own formula, of 8 low-index faces that aren't polar, each in its smallest cell. In rev-vdW-DF2's tests of this slab with Cl, CO and an adatom, a finer k-mesh than the energies' moved an energy of adsorption by up to 0.03 eV (1.3%), a wider cell (where the site was the same) by 0.01 eV (0.4%), and more held layers by 0.01 eV (0.6%), where the percentages are of those energies' mean size. In rev-vdW-DF2 3.5% of the bulk crystal's phonon modes are imaginary, down to 125i cm⁻¹, so it may distort, though this slab didn't. By that functional's static energies this ending would take up more N wherever the film is stable, so a lone fragment here binds to a face that would probably be partly covered. Vibrations are taken on a rigid slab, so by the reduced mass the stretch of a bond to one of its N, other than H's, can be a quarter or more too low. The film is taken to be this form of the crystal, though it may grow in another, or be amorphous.", "method": "Plane-wave PAW DFT in our DFT code. rev-vdW-DF2 made the structures and vibrations, from starts that learned potentials proposed, and r²SCAN+rVV10, optB88-vdW and RPBE are single points on those structures. optB88-vdW is close kin to rev-vdW-DF2, so their agreement shows little, and RPBE has no dispersion, so it binds large fragments too weakly. A star marks what is adsorbed. Each fragment is alone in its cell on a clean face, where a film that grows is crowded and rough. Energies are electronic, with no zero-point energy unless they say so. The slab is Mo72N36, with its lowest 72 atoms held, in a cell of 1.08 nm² by 27.5 Å, with a dipole correction. Its k-mesh is 2×2 shifted for structures and 3×3 shifted for energies, which are extrapolated from a Gaussian smearing of 0.2 eV. Each energy had a search for lower electronic states. rev-vdW-DF2's also tested for a magnet, and the other methods have spin only where it found one. Wavenumbers are with the slab held still, so by the reduced mass the stretch of a bond to one of its atoms is too low, by up to about half where that atom is much the lighter. Reactants and products are each at their lowest found, and apart, from runs that aren't among those timed here. Atoms count as bonded within 1.22 times the sum of their covalent radii plus 0.1 Å, and hollows of different stacking aren't told apart.", "search": "The learned potential PET-MAD began 18 scans and 40 guesses with the bonds half made, and refined the lowest, which it also tried at 24 other places. Another learned potential climbed from 32 copies of the lowest tops. DFT tried 4 of the lowest paths, and a lower one may exist. Moves between sites and conformers are taken to be faster than the step. One calculator jumped between all these structures, which is the likely cause of any warning on its trajectory's energy.", "known_errors": ["Against 15 barriers of small molecules on Ru, Rh, Ir and NiAl, derived from measurements (three are those of functionals that match molecular beams, one of them RPBE), the mean absolute error was 0.41 eV (46% of the mean size) in rev-vdW-DF2, 0.50 (55%) in r²SCAN+rVV10, 0.35 (39%) in optB88-vdW and 0.16 (18%) in RPBE. On average rev-vdW-DF2 put the 7 from the gas 0.56 eV (77%) too low, the 5 splittings on the surface 0.29 eV (31%) too low and the 3 recombinations 0.28 eV (22%) too high. In rev-vdW-DF2, 29 differences between them of over 0.2 eV (0.87 on average) were 58% off, and 86% had the right sign. So rev-vdW-DF2 missed our pass mark (0.2 eV and 25%, with differences under 50% off and 85% right in sign). RPBE met it. Trends between faces are barely tested. No measured case had a halogen, a precursor or a large ligand, or was on Mo or a silicide.", "In all 26 whole reactions that were checked against tabulated enthalpies (of metal halides, carbonyls and RuO₄), all four methods put the way from the gaseous precursor to the film too far uphill, by a mean 1.6 to 1.9 eV a molecule (47% to 57% of the mean size). Their spread doesn't show this error, and how it's shared among the steps is unknown.", "A random 162 steps were searched again on PET-MAD alone, about three times as hard and from another seed. In rev-vdW-DF2 its top was over 0.1 eV lower (about 14% of a typical barrier) in 24, and that much higher in 11. Only 10 of the lower ones were converged saddles that lead to the products, and those were at most 0.5 eV lower.", "As a test of the program alone, VASP made r²SCAN+rVV10 single points on the same structures for 1099 steps of smaller fragments without spin. Its barriers differed from our DFT code's by a mean 0.004 eV (0.6% of their mean size), and by at most 0.03."], "outcome": "The top is a saddle that was converged on DFT's forces, with a negative curvature along its mode. DFT relaxations from its two sides gave the structures before and after it. Those could stop at 0.05 eV/Å, so either may be a shelf and no true minimum.", "top_above_the_reactants_eV": {"rev-vdW-DF2": 0.13, "r²SCAN+rVV10": 0.15, "optB88-vdW": 0.11, "RPBE": 0.14, "range": "0.04 eV, 30% of their mean size (0.04 eV without RPBE)"}, "reaction_energy_eV": {"rev-vdW-DF2": -0.06, "r²SCAN+rVV10": -0.03, "optB88-vdW": -0.06, "RPBE": 0.03, "range": "0.09 eV, of values near zero (0.03 eV without RPBE)", "signs": "too near zero to tell"}, "rates": {"about": "By transition-state theory, at kT/h over the highest in free energy of the top and the two sides, with no tunnelling, diffusion or count of equivalent paths. Where two fragments meet, a constant is per site, and is to be multiplied by both coverages. The adsorbate's atoms vibrate harmonically on a rigid slab, with imaginary modes and those under 50 cm⁻¹ raised to that, which understates the entropy of what is loosely bound.", "°C": [200, 300, 400], "forward": {"rev-vdW-DF2_zero_point_change_to_the_top_eV": -0.02, "rev-vdW-DF2_prefactor_over_the_top_at_300_°C_per_s": "3.6e+12", "log10_rate_constant_per_s": {"rev-vdW-DF2": [11.3, 11.5, 11.7], "r²SCAN+rVV10": [11.1, 11.4, 11.6], "optB88-vdW": [11.5, 11.7, 11.9], "RPBE": [11.3, 11.5, 11.7], "range": [0.4, 0.3, 0.3], "range_without_RPBE": [0.4, 0.3, 0.3]}}, "backward": {"rev-vdW-DF2_zero_point_change_to_the_top_eV": -0.01, "rev-vdW-DF2_prefactor_over_the_top_at_300_°C_per_s": "3.0e+12", "log10_rate_constant_per_s": {"rev-vdW-DF2": [10.5, 10.9, 11.1], "r²SCAN+rVV10": [10.6, 11.0, 11.2], "optB88-vdW": [10.7, 11.0, 11.3], "RPBE": [11.5, 11.7, 11.8], "range": [1.0, 0.8, 0.7], "range_without_RPBE": [0.2, 0.1, 0.2]}}}, "in_rev-vdW-DF2": {"apart": {"Mo(HBr)(NH2)Br*": "Mo to 4 Mo; Br to 1 Mo; N to 1 Mo", "Mo(NH2)Br*": "Mo to 4 Mo; Br to 1 Mo; N to 1 Mo", "HBr*": "Br to 1 Mo"}, "along_the_path": {"before": {"eV_against_the_top_on_the_structures_mesh": -0.13, "parting_Mo1–Br2_Å": 2.74, "bonded": "Mo to 4 Mo; Br to 1 Mo; N to 1 Mo"}, "top": {"eV_against_the_top_on_the_structures_mesh": 0.0, "parting_Mo1–Br2_Å": 3.29, "bonded": "Mo to 4 Mo; Br to 1 Mo; N to 1 Mo"}, "after": {"eV_against_the_top_on_the_structures_mesh": -0.33, "parting_Mo1–Br2_Å": 4.44, "bonded": "Mo to 4 Mo; Br to 1 Mo (×2); N to 1 Mo"}}, "at_the_top": {"bonds_to_the_slab_Å": {"Mo1–Mo(s)": [2.27, 2.83, 2.84, 3.12], "Br4–Mo(s)": [2.67], "N5–Mo(s)": [2.15]}, "own_bonds_Å": {"Br2–H3": 1.48, "Mo1–Br4": 2.56, "Mo1–N5": 2.09, "N5–H6": 1.02, "N5–H7": 1.03}, "bader_charge_e": -0.54, "bader_charges_e": {"Mo1": 0.59, "Br2": -0.18, "H3": 0.08, "Br4": -0.55, "N5": -1.19, "H6": 0.36, "H7": 0.35}, "work_function_eV": {"clean": 4.15, "with_it": 3.67}, "d_band_centre_of_the_bonded_atoms_when_clean_eV": -0.3, "largest_move_of_a_slab_atom_Å": 0.29, "wavenumbers_cm-1": "41i 29 50 57 79 111 128 193 198 227 252 287 402 516 617 691 717 1479 2142 3317 3406", "structure_Å": "Mo1 0.00 0.00 1.62; Br2 -1.42 -2.65 2.96; H3 -1.30 -3.19 4.32; Br4 -1.58 1.86 2.40; N5 1.68 -1.21 1.93; H6 2.46 -0.80 2.45; H7 1.51 -2.16 2.29; Mo(s) -1.04 -1.06 -0.10; Mo(s) 1.77 1.74 -0.26; Mo(s) -1.07 1.87 -0.22; Mo(s) 1.87 -1.09 -0.21"}}, "doubts": ["Some of these results are doubtful; see the notes after them."], "notes_on_the_results": {"doubts": ["Mo(NH2)Br* had the program's warning on its electronic state: density in vacuum."]}, "run_times": ["a search for a fragment's poses with the learned potential PET-MAD (115 atoms): 1,122 s on 16 vCPUs (AMD EPYC).", "a search for a step's saddles with the learned potential PET-MAD (115 atoms): 2,926 s on 16 vCPUs (Intel Xeon).", "rev-vdW-DF2 search for a saddle and its ends in our DFT code, with the learned potential PET-MAD choosing the steps, 2 runs (115 atoms): 708 to 4,222 s each on 16 vCPUs (AMD EPYC).", "rev-vdW-DF2 relaxation of a slab in our DFT code (108 atoms): 56 s on 16 vCPUs (AMD EPYC).", "rev-vdW-DF2 single point on a slab in our DFT code, with a search for lower electronic states, 3 runs (108 to 115 atoms): 31 to 1,487 s each on 16 vCPUs (AMD EPYC, Intel Xeon).", "r²SCAN+rVV10 single point on a slab in our DFT code, with a search for lower electronic states, 2 runs (108 to 115 atoms): 227 to 317 s each on 16 vCPUs (AMD EPYC).", "optB88-vdW single point on a slab in our DFT code, with a search for lower electronic states, 2 runs (108 to 115 atoms): 95 to 140 s each on 16 vCPUs (Intel Xeon).", "RPBE single point on a slab in our DFT code, with a search for lower electronic states, 2 runs (108 to 115 atoms): 88 to 122 s each on 16 vCPUs (Intel Xeon).", "searches for saddles and their ends with a learned potential, and not DFT (115 atoms): 29 s on one shared H100.", "rev-vdW-DF2 force constants of an adsorbate by finite differences in our DFT code, 2 runs (115 atoms): 406 to 655 s each on 16 vCPUs (AMD EPYC, Intel Xeon)."]}